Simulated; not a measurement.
{"formula": "Y4Au2O", "space_group": "P2_1/m", "property": "orbital make-up of the electronic states", "method": {"name": "r²SCAN, with Löwdin's projections of the states", "program": "our DFT code", "known_error": "In our tests on 61 crystals, our DFT code and VASP agreed within 0.05 eV on a centre and 1 point on a share nine times in ten, but another choice of orbitals often changes a share by 10 to 60% of itself, and typically moves a centre by 0.1 eV, or by 0.3 for an early metal's d and 0.7 for a metal's p."}, "notes": ["Our DFT code projects the states on free atoms' orbitals, made orthogonal by Löwdin's method, and our own script averages over energy, so counts and shares are approximate.", "The values leave out spin–orbit coupling."], "caution": "The crystal's structure or ground state is in some doubt; see the notes after the results.", "values": {"filled_shells": null, "shares_at_the_fermi_level_percent": null}, "structure": {"cell": {"a": 6.724, "b": 6.921, "c": 7.669, "beta": 106.1}, "sites": [["Y", "2e", 0.0672, 0.25, 0.3798], ["Y", "2e", 0.0923, 0.25, 0.9102], ["Y", "4f", 0.4938, 0.0084, 0.2491], ["Au", "2e", 0.7236, 0.25, 0.0467], ["Au", "2e", 0.7424, 0.25, 0.5686], ["O", "2e", 0.2671, 0.25, 0.1972]], "relaxed_in": "r²SCAN", "starting_structure": "a calculated one from the Alexandria database"}, "ground_state": {"method": "r²SCAN", "program": "our DFT code", "energy_above_hull_meV_per_atom": 60, "magnetic_order": "ferromagnetic", "kind_of_order_is_decided_in_this_method": false}, "notes_on_the_results": {"notes": ["A run for this analysis departs from the ground state's: a moment differs by 0.21 μB. So one of the two isn't converged, or they are in different states. For that reason its figures, which follow, don't count as the crystal's values. Filled states per atom, of the shells that this analysis covers, with their centre, and in brackets their mean energies around the 10% and the 90% mark: Y 4d, 1.9 electrons at −2.24 eV (−5.80 to −0.13); Au 5d, 9.5 electrons at −5.06 eV (−5.50 to −4.72); O 2p, 4.8 electrons at −5.73 eV (−6.15 to −4.63). Energies are from the Fermi level, and states are counted down to −12 eV. A shell may have gaps between its marks, and a little weight in a distant band can pull either one far out. The d shell of Y is wide enough to take in part of its neighbours' states, so its count can be too high.", "A run for this analysis departs from the ground state's: a moment differs by 0.21 μB. So one of the two isn't converged, or they are in different states. For that reason its figures, which follow, don't count as the crystal's values. States at the Fermi level, per eV and per atom of each element: Y 4d 1.183, Au 5d 0.061 and O 2p 0.051. So the states there are 73% Y 4d, 2% Au 5d, 1% O 2p and 24% in other orbitals. The d shell of Y is wide enough to take in part of its neighbours' states, so its share can be too high. All the states, of both spins, per eV and atom: 0.923 at the Fermi level. Below it they average 0.999 over 0.3 eV and 0.596 over 1.5 eV, and above it 0.812 and 0.696. Within 1.5 eV of the Fermi level, and averaged over about 0.1 eV, that density is highest (1.08) at −0.10 eV, and stays above half of that from −0.62 to +0.53 eV. It is lowest (0.33) at −0.90 eV.", "The remaining notes are on the crystal's structure and ground state.", "The magnetic order is undecided, since the lowest states are too close to rank with confidence. DFT often gives a metal weak moments that the real one lacks, so this one's may not be real."]}, "run_times": {"this_property": ["Our DFT code, r²SCAN single point with density of states, 2 runs (14 atoms, 900-point k-mesh for the density of states, spin-polarised): 2.8 min (150 k-points) and 5.5 min (576 k-points) on 16 vCPUs (AMD EPYC)."]}}